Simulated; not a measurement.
{"material": "amorphous Nb₃₆Ti₃₆Ta₂₈ oxide", "nominal_atomic_percent": {"Nb": 10.84, "O": 69.88, "Ta": 8.43, "Ti": 10.84}, "how_its_cells_were_made": "The learned potential PET-MAD-S 1.6 cooled 6 melts of about 102 atoms (starting temperature 4000 to 4500 K) at 88 to 99 K/ps, with its pressure corrected to DFT's, to 45% of their starting temperature, and then to 300 K in a few ps. VASP, in r²SCAN+rVV10 without spin, then relaxed each glass's atoms and volume at 0 K. Springs kept the hot anions from pairing. So fast a quench leaves more disorder than a real glass has, and the composition may really crystallise or unmix.", "cells": 6, "density": {"method": "The volume that VASP's r²SCAN+rVV10 gave after the learned potential's quench.", "known_error": "It was 4% from the measured density (root mean square) in 45 oxide glasses and dense films.", "g_per_cm3": 5.13}, "thermal_conductivity": {"method": "Calculated by the harmonic theory of Allen and Feldman, in r²SCAN+rVV10 without spin, by our plane-wave PAW DFT code. That relaxed each cell's atoms again at its volume, to 0.003 eV/Å, and found its force constants by perturbation theory, at 500 eV and Γ. They were interpolated to 4×4×4 wavevectors, with the long-ranged forces of the Born charges. A mode's diffusivity sums its couplings to the others by the heat flux, and we gave that sum's delta function a Gaussian's standard deviation of 1.1 to 1.2 meV, which is four spacings of the lower half of the modes. The modes have Bose–Einstein statistics, and the structure is frozen at every temperature. Anharmonicity, the long free paths of sound waves, any electrons' heat and a film's interfaces are left out.", "known_error": "It usually reads low, and it failed its check on films. For about 55 bulk oxide glasses at room temperature, it gave a median 0.8 of the measured value, and 0.65 to 1.1 for eight in ten. About a quarter of those were measured as diffusivities, which we multiplied by our own heat capacities. For 19 oxide and nitride films the median was 0.8 too, but that range was 0.5 to 1.6, and it predicted the changes between one laboratory's films no better than assuming none. In–Zn and In–Ga–Zn oxides read 0.45 to 0.75, and no oxide of Hf or Zr could be checked. Other temperatures are nearly unchecked, and the cold values can be much lower still, as Si₃N₄'s was at 100 K.", "numerical_tests": "In tests on three to fourteen oxide cells each, other k-points, a higher cutoff or HSE06 moved the value at 300 K by under 2%. Twice the atoms moved Al₂O₃'s by 2%, and SiO₂'s by −1 ± 8%. VASP's force constants, with our own sum, agreed within 3% in two cells.", "cautions": ["Some of these results are doubtful; see the notes after them."], "at_300_k_w_per_m_k": 0.8, "its_standard_error_over_the_cells": 0.009, "by_cell_at_300_k_w_per_m_k": {"1": 0.818, "2": 0.784, "3": 0.799, "4": 0.837, "5": 0.784, "6": 0.78}, "thermal_diffusivity_at_300_k_mm2_per_s": 0.356, "by_temperature_w_per_m_k": {"100 K": 0.399, "150 K": 0.553, "200 K": 0.663, "250 K": 0.742, "300 K": 0.8, "400 K": 0.876, "500 K": 0.92, "600 K": 0.947}, "notes_on_the_results": {"cautions": ["In cells 4 and 6, some interpolated modes away from Γ are imaginary, and are left out."]}}, "minimum_thermal_conductivity": {"method": "Cahill and Pohl's formula, for comparison, with the speeds of sound from Voigt's averages of VASP's r²SCAN+rVV10 elastic constants. For those a learned potential proposed how the ions follow a strain.", "known_error": "For about 75 oxides and nitrides, the value at 300 K was a median 1.0 times the measured one, and 0.7 to 1.6 for eight in ten. Such cells' Young's moduli average about a fifth under the measured ones, so the speeds are probably a tenth low.", "longitudinal_and_transverse_speeds_km_per_s": [4.52, 2.49], "at_300_k_w_per_m_k": 0.85, "at_high_temperature_w_per_m_k": 0.93}, "thermodynamics": {"method": "Our harmonic sums over the same r²SCAN+rVV10 modes of our DFT code, at constant volume.", "known_error": "They weren't checked against measurements. They leave out anharmonicity, expansion, the glass transition and the configurational entropy.", "heat_capacity_j_per_g_k": {"100 K": 0.178, "150 K": 0.27, "200 K": 0.342, "250 K": 0.397, "300 K": 0.438, "400 K": 0.492, "500 K": 0.524, "600 K": 0.544}, "vibrational_entropy_at_300_k_j_per_k_and_mole_of_atoms": 19.1, "zero_point_energy_mev_per_atom": 72.7}, "vibrations": {"method": "Our sums over the same harmonic r²SCAN+rVV10 modes and Allen–Feldman diffusivities of our DFT code, with the cells pooled. A participation ratio is 1 where all atoms share a mode's energy equally.", "known_error": "They weren't checked against measurements. In four cells of various glasses, VASP's wavenumbers agreed within about 5 cm⁻¹ (root mean square). So small a cell describes the lowest band poorly, and overstates a localised mode's participation ratio.", "columns": ["per cent of the modes", "their mean diffusivity in mm²/s", "per cent of the conductivity at 300 K", "their mean participation ratio at Γ", "per cent of the infrared intensity at Γ, by the Born charges of every cell"], "by_wavenumber_per_cm": {"0 to 100": [8.8, 0.582, 19.3, 0.26, 0.7], "100 to 200": [16.6, 0.421, 25.6, 0.41, 4.4], "200 to 300": [17.7, 0.361, 21.7, 0.44, 12.9], "300 to 400": [14.3, 0.301, 13.1, 0.4, 12.9], "400 to 500": [12.4, 0.238, 7.8, 0.33, 15.8], "500 to 600": [9.5, 0.228, 4.8, 0.26, 22.0], "600 to 700": [8.8, 0.244, 3.9, 0.24, 19.3], "700 to 800": [3.6, 0.23, 1.2, 0.2, 6.1], "800 to 900": [4.4, 0.354, 1.8, 0.23, 4.0], "900 to 1000": [3.7, 0.23, 0.8, 0.14, 1.8], "1000 to 1100": [0.2, 0.043, 0.0, 0.07, 0.1]}}, "dielectric_response": {"method": "Perturbation theory in r²SCAN+rVV10 by our DFT code, on a shifted 2×2×2 mesh, with the ions' part from the harmonic modes at Γ. One soft mode can dominate that part in a cell, so these are medians over every cell.", "known_error": "These weren't themselves checked against measurements. In 356 oxide cells both constants were a median 2% above those of a method in VASP, whose static constant erred by about 25% against measured oxides. That one was 1.6 to 1.8 times too high for five of nine films with much La or Zr, and only 0.4 to 0.6 of the four highest measured constants, those of Nb₂O₅, SrTa₂O₆, LaLuO₃ and a bismuth borate.", "electronic_dielectric_constant": 4.75, "static_dielectric_constant": 23.6, "mean_born_charges_e": {"Nb": 6.29, "O": -2.56, "Ta": 6.31, "Ti": 5.27}}, "run_times": ["r²SCAN+rVV10 relaxation, perturbation theory with a field and Allen–Feldman sums in our DFT code, 6 runs (96 to 103 atoms): 538 to 759 s each on 16 vCPUs (AMD EPYC)."]}